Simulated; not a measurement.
{"material": "amorphous Ni₅₀Ti₅₀", "nominal_atomic_percent": {"Ni": 50, "Ti": 50}, "how_its_cells_were_made": "The learned potential PET-MAD-S 1.6 cooled 6 melts of about 100 atoms (starting temperature 1600 to 1700 K) at 13 to 14 K/ps, with its pressure corrected to DFT's, to 45% of their starting temperature, and then to 300 K in a few ps. VASP, in r²SCAN at one k-point, without spin, then relaxed each glass's atoms and volume at 0 K. So fast a quench leaves more disorder than a real glass has, and the composition may really crystallise or unmix.", "cell": "Number 6 of 6. One cell's values scatter about the glass's.", "atoms_in_the_cell": {"Ni": 50, "Ti": 50}, "structure": {"method": "A learned potential's quench, relaxed in r²SCAN by VASP.", "cubic_cell_side_angstrom": 11.062, "positions_angstrom": {"Ni": [[5.06, 10.96, 5.95], [3.9, 9.99, 9.46], [6.85, 0.43, 7.57], [4.18, 7.28, 6.82], [9.34, 1.24, 7.33], [6.1, 1.71, 10.14], [6.53, 10.69, 3.61], [4.66, 6.65, 4.35], [8.39, 8.97, 10.18], [2.93, 10.38, 4.61], [4.64, 8.74, 0.32], [1.94, 4.01, 3.96], [11.0, 10.61, 7.98], [6.54, 7.07, 6.04], [11.0, 10.72, 1.64], [7.34, 9.43, 5.77], [9.69, 3.8, 10.63], [3.19, 6.88, 0.89], [9.01, 2.5, 3.23], [8.14, 3.01, 5.81], [0.98, 7.58, 1.69], [7.99, 7.55, 8.0], [1.57, 9.04, 8.92], [0.39, 8.55, 6.6], [10.2, 6.27, 0.36], [10.27, 6.11, 7.43], [7.3, 3.99, 10.07], [9.76, 10.1, 5.68], [3.52, 2.09, 10.45], [4.96, 3.74, 9.38], [2.23, 6.57, 3.41], [10.94, 1.93, 9.42], [7.98, 5.27, 7.02], [6.26, 4.94, 2.94], [1.3, 3.18, 10.82], [5.84, 2.04, 5.63], [10.75, 4.12, 3.32], [2.38, 10.88, 2.29], [1.37, 6.98, 10.39], [0.7, 1.85, 7.24], [5.39, 7.24, 2.11], [3.37, 5.31, 8.25], [4.28, 3.2, 4.11], [10.17, 0.42, 3.72], [6.15, 0.85, 1.49], [6.39, 7.78, 9.9], [4.49, 3.55, 6.95], [7.91, 2.48, 0.87], [1.5, 0.87, 0.35], [7.88, 7.15, 1.12]], "Ti": [[3.03, 1.87, 5.9], [5.18, 8.92, 4.84], [6.62, 9.25, 1.61], [10.39, 10.7, 10.32], [4.63, 1.03, 8.26], [2.51, 3.08, 8.5], [0.9, 10.94, 5.76], [1.82, 9.33, 0.24], [8.0, 0.67, 5.22], [1.34, 1.6, 3.55], [9.93, 6.83, 3.0], [10.46, 2.35, 5.19], [8.76, 9.37, 3.51], [2.81, 2.63, 1.72], [0.96, 5.05, 1.55], [6.5, 10.45, 10.09], [10.58, 2.28, 1.3], [5.81, 8.93, 7.75], [4.44, 0.8, 3.49], [3.46, 8.7, 2.55], [9.66, 3.7, 7.88], [8.43, 4.7, 1.7], [5.76, 5.92, 0.11], [6.13, 4.65, 5.41], [0.43, 5.06, 9.55], [5.44, 3.26, 0.86], [9.86, 8.63, 0.99], [8.53, 1.65, 9.71], [1.95, 0.43, 9.09], [5.83, 5.82, 8.17], [3.27, 5.21, 5.59], [8.47, 6.0, 9.82], [3.89, 5.09, 2.47], [1.08, 4.16, 6.51], [1.67, 6.8, 7.62], [9.19, 7.66, 5.74], [8.53, 0.28, 1.63], [4.12, 0.07, 0.61], [2.45, 8.06, 5.25], [6.79, 2.99, 7.79], [8.64, 9.95, 7.88], [7.25, 7.03, 3.66], [3.16, 9.74, 7.16], [0.51, 9.13, 3.54], [3.19, 4.75, 10.78], [3.74, 7.54, 9.46], [10.49, 7.98, 9.06], [6.74, 2.58, 3.37], [8.91, 4.91, 4.68], [0.45, 6.15, 4.98]]}}, "density": {"method": "The volume that VASP's r²SCAN gave after the learned potential's quench.", "known_error": "Against 31 measured amorphous metals it was 3% high on average, and its root-mean-square error in a change was 9%.", "g_per_cm3": 6.54}, "resistivity": {"method": "Calculated by the Kubo–Greenwood formula, in r²SCAN without spin, by our plane-wave PAW DFT code, at 500 eV on a shifted 3×3×3 mesh. The formula's delta function is broadened to a half-width of 0.1 eV at 1/e of its height. The conductivity is averaged over the axes. The structure is VASP's relaxed one, with no thermal motion, so the temperature enters only by the Fermi function. Spin–orbit coupling, localisation beyond the cell, and a real sample's impurities, voids and surfaces are left out.", "known_error": "It narrowly missed our bar on 93 measured amorphous metals with under 40% of Mn, Fe and Co. It was about 10% low on average, and the root-mean-square error of the logarithm was 26% (32% among films), against 53% for one constant. By a split made afterwards, the 71 that are based on transition metals give 21% against 28%, with 83% of clearly different pairs in the right order, where our bar is 85%. All ten that measure over 300 µΩ cm came out at 0.4 to 0.7 of that. Only one of the 93 held nitrogen, and none was a boride or phosphide of an early transition metal.", "cautions": ["Some of these results are doubtful; see the notes after them."], "at_300_k_microohm_cm": 203.0, "at_other_broadenings_microohm_cm": {"0.05 eV": 208.0, "0.2 eV": 195.0, "0.4 eV": 182.0}, "notes_on_the_results": {"cautions": ["In this cell, the program found no broadening at which the conductivity is level at 300 K.", "The ten checked alloys that were calculated at over 200 µΩ cm came out at 0.5 to 1.4 of their measured values, and mostly too low."]}}, "density_of_states": {"method": "Our sums over the same levels, in r²SCAN without spin, by our plane-wave PAW DFT code, each broadened by exp(−x²/s²) with s = 0.15 eV, and counting both spins.", "known_error": "It wasn't checked against measurements. A measured Sommerfeld coefficient is larger than the bare one, by the electrons' coupling to vibrations and spins.", "at_the_fermi_level_per_ev_and_atom": 0.89}, "run_times": ["r²SCAN ground state and Kubo–Greenwood sums in our DFT code (100 atoms): 275 s on 16 vCPUs (AMD EPYC)."]}